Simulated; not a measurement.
{"formula": "CaInCr2O8", "space_group": "I-4m2", "property": "band gap", "method": {"name": "HSE06, without phonons or spin–orbit coupling", "program": "dft", "known_error": "In our tests on 44 magnetic insulators of 3d metals, HSE06 missed the measured gap, mostly an edge of absorption, by 0.7 eV on average, and was usually too wide."}, "notes": ["Whether the gap is direct is judged in the zone of the magnetic cell, which is twice as large as the crystal's primitive cell and folds its bands.", "HSE06 can hold up moments and open a false gap in a compound that is really a metal, as many with one d electron or a mixed valence are.", "HSE06 with spin–orbit coupling isn't set up here for magnets.", "Spin–orbit coupling, which is left out, may change this gap.", "The remaining notes are on the crystal's structure and ground state.", "r²SCAN+U can choose the wrong magnetic order, or give one to a crystal that really has none."], "values": {"band_gap_eV": 1.93, "gap_type": "indirect", "least_direct_gap_eV": 2.01, "band_gap_with_spin_orbit_eV": null, "sizes_of_the_largest_moments_within_atomic_spheres_μB": {"Cr": 0.77}}, "structure": {"cell": {"a": 7.122, "c": 6.114}, "sites": [["Ca", "2a", 0, 0, 0], ["In", "2c", 0, 0.5, 0.25], ["Cr", "2b", 0, 0, 0.5], ["Cr", "2d", 0, 0.5, 0.75], ["O", "8i", 0.1849, 0, 0.6613], ["O", "8i", 0.32, 0, 0.0715]], "relaxed_in": "r²SCAN+U (U = 1 eV on Cr)", "starting_structure": "a calculated one from the Alexandria database"}, "ground_state": {"method": "r²SCAN+U", "program": "dft", "energy_above_hull_meV_per_atom": 101, "band_gap_eV": 0.52, "magnetic_order": "antiferromagnetic"}, "run_times": {"this_property": ["HSE06 single point with band energies (24 atoms, 30 k-points, bands at 7 k-points, spin-polarised): 86 s on 16 vCPUs (AMD EPYC)."]}}